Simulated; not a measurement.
{"formula": "Rb2LiAgF6", "space_group": "Fm-3m", "property": "refractive index and optical absorption", "method": {"name": "r²SCAN by independent particles, moved to HSE06's gap, without excitons, local fields, phonons or spin–orbit coupling", "program": "dft", "known_error": "We have no test on magnets, and in our tests on 54 other crystals with direct gaps over 1.2 eV, it missed the refractive index measured below the gap by 3% on average."}, "notes": ["The onsets share the error of HSE06's gap. We have no test on such magnets, and in our tests on 44 magnetic insulators of 3d metals HSE06 missed the measured gap by 0.7 eV on average.", "The remaining notes are on the crystal's structure and ground state.", "r²SCAN can choose the wrong magnetic order, or give one to a crystal that really has none."], "caution": "Some of these results are doubtful; see the notes after them.", "structure": {"cell": {"a": 8.337}, "sites": [["Rb", "8c", 0.25, 0.25, 0.25], ["Li", "4a", 0, 0, 0], ["Ag", "4b", 0.5, 0.5, 0.5], ["F", "24e", 0.2499, 0, 0]], "relaxed_in": "r²SCAN", "starting_structure": "a calculated one from the Alexandria database"}, "values": {"refractive_index_at_long_wavelengths": 1.7, "electronic_permittivity": 2.88, "refractive_index_at_589_nm": 1.78, "abbe_number": 8.1, "onset_of_direct_absorption_at_1_per_μm_eV": 2.84, "onset_above_band_gap_eV": 0.17, "onset_of_direct_absorption_at_10_per_μm_eV": 3.03, "direct_absorption_at_589_nm_per_μm": 0, "efficiency_of_an_ideal_solar_cell_0.5_μm_thick_by_direct_absorption_percent": 5.2}, "ground_state": {"method": "r²SCAN", "program": "dft", "energy_above_hull_meV_per_atom": 0, "magnetic_order": "antiferromagnetic"}, "notes_on_the_results": {"notes": ["Every transition is moved up by 1.53 eV, which makes the least direct gap 2.77 eV, as in HSE06. The band gap in HSE06 is 2.67 eV, and without phonons nothing is absorbed between the two.", "The transition across r²SCAN's least direct gap is forbidden or nearly so: its Kane energy 2|p|²/m is under 0.01 eV. The first transition at that point whose mean Kane energy is 1 eV or more lies 2.61 eV higher.", "The polarisations' onsets lie close together: their spread, from where one reaches 1 per μm to where all do, is 0.06 eV.", "Up to 10 eV, the mean ε₂, smoothed by 0.1 eV, has peaks of 1.6 at 3.1 eV, 3.9 at 4.4 eV and 5.5 at 5.4 eV.", "Sunlight (AM1.5G) offers 4.3 mA/cm² above the band gap of 2.67 eV, of which a film 500 nm thick on a mirror, with no reflection at its front, absorbs 2.4 by direct transitions. With only the radiative loss of a perfect absorber with that gap, a film's efficiency would be 5.2%. That is as uncertain as the absorption near the edge.", "The shift exceeds the gap that it corrects, so the strength of the absorption near the edge is uncertain. Where that absorption is strong, the index is uncertain too, even at long wavelengths. In a magnet one shift for all transitions is crude, and those within an ion's own shell, which colour many such crystals, are missing. Its magnetic order, with its orbitals, has less symmetry than the given structure, and so adds to any difference between polarisations. Domains, or warmth, would average that part out.", "The order of its spins splits polarisations that the given structure makes alike, so the spread of the onsets is unsure, and the birefringence may owe something to that order.", "The remaining notes are on the crystal's structure and ground state.", "Without a U, the gap in r²SCAN of a compound with moments on an open d shell can be several times too narrow."]}, "run_times": {"this_property": ["HSE06 single point with band energies (20 atoms, 32 k-points, bands at 1 k-point, spin-polarised): 24 s on 16 vCPUs (Intel Xeon).", "r²SCAN single point with independent-particle optics (20 atoms, 216 k-points, 144 bands, k·p interpolation between the k-points, spin-polarised): 22 s on 16 vCPUs (AMD EPYC).", "r²SCAN single point with independent-particle optics (20 atoms, 216 k-points, 1 k-point for the optics, 27 empty bands, spin-polarised): 35 s on 16 vCPUs (Intel Xeon).", "Together these used 22 vCPU-minutes."]}}